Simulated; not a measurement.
{"formula": "AgBr", "space_group": "Fm-3m", "property": "orbital make-up of the electronic states", "method": {"name": "r²SCAN, with Löwdin's projections of the states", "program": "our DFT code", "known_error": "In our tests on 61 crystals, our DFT code and VASP agreed within 0.05 eV on a centre and 1 point on a share nine times in ten, but another choice of orbitals often changes a share by 10 to 60% of itself, and typically moves a centre by 0.1 eV, or by 0.3 for an early metal's d and 0.7 for a metal's p."}, "notes": ["Our DFT code projects the states on free atoms' orbitals, made orthogonal by Löwdin's method, and our own script averages over energy, so counts and shares are approximate.", "A shell's centre is the mean energy of the middle 80% of its filled states, over all its element's atoms, and its marks are the means around their 10% and 90% points. Its count includes its share of the bonds, so a formally empty shell has one too.", "Energies are from the valence-band top, and states are counted down to −12 eV, or −17 for Br 4p. A shell may have gaps between its marks, so its centre is a mean and needn't be a level. Weight in a distant band can pull a mark far out, and the centre too.", "The shares of the highest filled and the lowest empty state are means over any states that are degenerate with them. Those within 0.3 eV can differ, since a flatter band nearby can outweigh that state.", "These states are calculated without spin–orbit coupling, which would split Br 4p.", "The remaining notes are on the crystal's structure and ground state.", "r²SCAN puts Cu's and Ag's filled d levels too high, so such a compound's gap is typically 1 to 2 eV too narrow, and can close."], "caution": "Some of these results are doubtful; see the notes after them.", "structure": {"cell": {"a": 5.786}, "sites": [["Ag", "4a", 0, 0, 0], ["Br", "4b", 0.5, 0.5, 0.5]], "relaxed_in": "r²SCAN", "starting_structure": "a measured one from the Crystallography Open Database"}, "values": {"filled_shells": {"Ag 4d": {"electrons_per_atom": 9.9, "centre_eV": -2.51, "lower_mark_eV": -3.9, "upper_mark_eV": -1.2}, "Br 4p": {"electrons_per_atom": 5.5, "centre_eV": -2.96, "lower_mark_eV": -4.5, "upper_mark_eV": -0.6}}, "shares_within_0.3_eV_of_the_valence_band_top_percent": {"Br 4p": 57, "Ag 4d": 42, "the rest": 1}, "shares_within_0.3_eV_of_the_conduction_band_bottom_percent": {"Br 4p": 5, "the rest": 95}, "shares_of_the_highest_filled_state_percent": {"Br 4p": 58, "Ag 4d": 42}, "shares_of_the_lowest_empty_state_percent": {"the rest": 100}}, "ground_state": {"method": "r²SCAN", "program": "our DFT code", "energy_above_hull_meV_per_atom": 0, "magnetic_order": "none"}, "notes_on_the_results": {"notes": ["The rest of the states lies in shells that aren't named, such as most elements' outer s, or in no orbital, as between the atoms. At the conduction-band bottom it is so large that the named shells are a poor description. Most metals' empty p shells aren't projected on, so their neighbours' counts and shares take in part of that weight."]}, "run_times": {"this_property": ["Our DFT code, r²SCAN single point with density of states (2 atoms, 8×8×8 k-mesh, 17×17×17 k-mesh for the density of states): 4 s on 4 vCPUs (AMD EPYC)."]}}